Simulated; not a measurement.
{"formula": "LiRhGa2", "space_group": "Fm-3m", "property": "surface energy and work function", "of": {"face": "(1 1 1)", "terminations": ["Li, with Ga at 0.87 Å beneath it as cut", "Ga, with Rh at 0.87 Å beneath it as cut"]}, "method": {"name": "r²SCAN on a slab", "program": "dft", "known_error": "In our r²SCAN tests, work functions were 0.2 eV too low on average and up to 0.7 (37 faces of 16 crystals), and five elements' mean surface energies within 21% of measurement; compounds' are untested."}, "notes": ["The surface stress is rough: in our test on one face of a metal, it went from 0.8 to 1.9 N/m with the mesh and the thickness.", "The cut breaks 25.6 Li–Ga (2.60 Å), 19.2 Ga–Ga (3.00 Å), 19.2 Li–Rh (3.00 Å) and 12.8 Rh–Ga (2.60 Å) bonds per nm², for the two new faces together.", "The slab's two sides differ, so its energy and stress are their means, and any pair of numbers is in the order of the terminations.", "The slab is bare and stoichiometric. A learned potential (PET-OMat) chose its cut and starting positions, from which r²SCAN relaxed it, with its middle held. A reconstruction may have been missed, and no other thickness was tried."], "values": {"mean_surface_energy_J_per_m2": 1.0, "work_function_eV": [2.83, 4.52], "mean_tensile_surface_stress_averaged_over_directions_N_per_m": 1.8, "outer_atoms_move_out_from_slab_middle_A": [{"Li": 0.05}, {"Ga": -0.07}]}, "structure": {"cell": {"a": 6.007}, "sites": [["Li", "4a", 0, 0, 0], ["Rh", "4b", 0.5, 0.5, 0.5], ["Ga", "8c", 0.25, 0.25, 0.25]], "relaxed_in": "r²SCAN", "starting_structure": "a measured one from the Crystallography Open Database", "slab": {"atoms": 16, "thickness_A": 13.9, "surface_cell": {"a": 4.25, "b": 4.25, "gamma": 120.0}}}, "ground_state": {"method": "r²SCAN", "program": "dft", "energy_above_hull_meV_per_atom": 0, "magnetic_order": "none"}, "notes_on_the_results": {"notes": ["Another cut of this face gives 0.96 J/m²."]}, "run_times": {"this_property": ["The learned potential PET-OMat, first guess at the structure, which DFT may not use (4 atoms): 8 s on 4 vCPUs (Intel Xeon).", "The learned potential PET-OMat, screening and relaxations of candidate slabs, 3 runs (at most 112 atoms): from 18 s (1 face) to 2.4 min (8 faces) on 16 vCPUs, summing to 3.5 min.", "r²SCAN relaxation in a fixed cell, 2 runs (cell with vacuum): 59 s (28 atoms, 54 k-points, 10 steps) and 89 s (40 atoms, 36 k-points, 7 steps) on 16 vCPUs (Intel Xeon).", "r²SCAN relaxation in a fixed cell, 2 runs (cell with vacuum, 5 steps): 50 s (16 atoms, 81 k-points) and 97 s (32 atoms, 45 k-points) on 4 vCPUs (Intel Xeon).", "r²SCAN single point, 2 runs (cell with vacuum): 21 s (28 atoms, 117 k-points) and 66 s (40 atoms, 81 k-points) on 16 vCPUs (Intel Xeon).", "r²SCAN single point, 6 runs: from 15 s (4 atoms, 3,211 k-points) to 2.5 min (32 atoms, 104 k-points, cell with vacuum) on 4 vCPUs, summing to 6.8 min.", "Together these used 2.6 vCPU-hours.", "These runs were for 4 cuts of its faces together."]}}